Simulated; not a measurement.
{"step": "SiH3OC(CH3)(CHC(CH3)(O))* → SiH2OC(CH3)(CHC(CH3)(O))* + H*", "face": "Rh(211)", "about": "Part of a network of reactions for the thermal atomic layer deposition of Rh on itself. The slab was cut from the crystal at rev-vdW-DF2's lattice (a = 3.811 Å), and is 8.4 Å thick, with its lowest 50% of atoms held. It has (111) terraces three atoms wide, between (100) steps. In rev-vdW-DF2's tests of this slab with Cl, CO and an adatom, a finer k-mesh than the energies' moved an energy of adsorption by up to 0.02 eV (1.3%), a wider cell (where the site was the same) by 0.006 eV (0.4%), and more held layers by 0.03 eV (1.7%), where the percentages are of those energies' mean size. The clean slab has no moment in rev-vdW-DF2, but r²SCAN+rVV10 has a magnetic state that is 2 meV an atom lower, which isn't used.", "method": "Plane-wave PAW DFT in our DFT code. rev-vdW-DF2 made the structures and vibrations, from starts that learned potentials proposed, and r²SCAN+rVV10, optB88-vdW and RPBE are single points on those structures. optB88-vdW is close kin to rev-vdW-DF2, so their agreement shows little, and RPBE has no dispersion, so it binds large fragments too weakly. A star marks what is adsorbed. Each fragment is alone in its cell on a clean face, where a film that grows is crowded and rough. Energies are electronic, with no zero-point energy unless they say so. The slab is Rh72, with its lowest 36 atoms held, in a cell of 1.07 nm² by 25 Å, with a dipole correction. Its k-mesh is 2×2 shifted for structures and 3×3 for energies, which are extrapolated from a Gaussian smearing of 0.2 eV. Each energy had a search for lower electronic states. rev-vdW-DF2's also tested for a magnet, and the other methods have spin only where it found one. Wavenumbers are with the slab held still, so by the reduced mass the stretch of a bond to one of its atoms is too low, by up to about half where that atom is much the lighter. Reactants and products are each at their lowest found, and apart, from runs that aren't among those timed here. For a metal complex that any cycle doses, a whole silane, H2, O2, O3 and N2O, that is only among the forms in which it lands from the gas. Free molecules and solids were relaxed in rev-vdW-DF2 too, in cells and meshes of their own, and each method has one cutoff for them and the slab. Atoms count as bonded within 1.22 times the sum of their covalent radii plus 0.1 Å, and hollows of different stacking aren't told apart.", "search": "The learned potential PET-MAD began 18 scans and 40 guesses with the bonds half made, and refined the lowest, which it also tried at 24 other places. Another learned potential climbed from 32 copies of the lowest tops. DFT tried 3 of the lowest paths, and a lower one may exist. Moves between sites and conformers are taken to be faster than the step. One calculator jumped between all these structures, which is the likely cause of any warning on its trajectory's energy.", "known_errors": ["Against 15 barriers of small molecules on Ru, Rh, Ir and NiAl, derived from measurements (three are those of functionals that match molecular beams, one of them RPBE), the mean absolute error was 0.41 eV (46% of the mean size) in rev-vdW-DF2, 0.50 (55%) in r²SCAN+rVV10, 0.35 (39%) in optB88-vdW and 0.16 (18%) in RPBE. On average rev-vdW-DF2 put the 7 from the gas 0.56 eV (77%) too low, the 5 splittings on the surface 0.29 eV (31%) too low and the 3 recombinations 0.28 eV (22%) too high. In rev-vdW-DF2, 29 differences between them of over 0.2 eV (0.87 on average) were 58% off, and 86% had the right sign. So rev-vdW-DF2 missed our pass mark (0.2 eV and 25%, with differences under 50% off and 85% right in sign). RPBE met it. Trends between faces are barely tested. No measured case had a halogen, a precursor or a large ligand, or was on Mo or a silicide.", "A random 162 steps were searched again on PET-MAD alone, about three times as hard and from another seed. In rev-vdW-DF2 its top was over 0.1 eV lower (about 14% of a typical barrier) in 24, and that much higher in 11. Only 10 of the lower ones were converged saddles that lead to the products, and those were at most 0.5 eV lower.", "As a test of the program alone, VASP made r²SCAN+rVV10 single points on the same structures for 1099 steps of smaller fragments without spin. Its barriers differed from our DFT code's by a mean 0.004 eV (0.6% of their mean size), and by at most 0.03."], "outcome": "The top is a saddle that was converged on DFT's forces, with a negative curvature along its mode. DFT relaxations from its two sides gave the structures before and after it. Those could stop at 0.05 eV/Å, so either may be a shelf and no true minimum. The saddle's mode hardly changes the reacting Si–H distance, so it's mainly another motion, such as a turn, a slide or an approach to the slab.", "top_above_the_reactants_eV": {"rev-vdW-DF2": 0.12, "r²SCAN+rVV10": 0.08, "optB88-vdW": 0.12, "RPBE": 0.19, "range": "0.11 eV, 86% of their mean size (0.04 eV without RPBE)"}, "top_above_the_free_molecule_eV": {"rev-vdW-DF2": -2.27, "r²SCAN+rVV10": -2.75, "optB88-vdW": -2.31, "RPBE": -0.48, "range": "2.27 eV, 116% of their mean size (0.48 eV without RPBE)", "signs": "agree"}, "reaction_energy_eV": {"rev-vdW-DF2": -1.91, "r²SCAN+rVV10": -2.23, "optB88-vdW": -1.63, "RPBE": -1.5, "range": "0.73 eV, 40% of their mean size (0.60 eV without RPBE)", "signs": "agree"}, "rates": {"about": "By transition-state theory, at kT/h over the highest in free energy of the top and the two sides, with no tunnelling, diffusion or count of equivalent paths. Where two fragments meet, a constant is per site, and is to be multiplied by both coverages. The adsorbate's atoms vibrate harmonically on a rigid slab, with imaginary modes and those under 50 cm⁻¹ raised to that, which understates the entropy of what is loosely bound.", "°C": [200, 300, 400], "forward": {"rev-vdW-DF2_zero_point_change_to_the_top_eV": -0.04, "rev-vdW-DF2_prefactor_over_the_top_at_300_°C_per_s": "5.5e+12", "log10_rate_constant_per_s": {"rev-vdW-DF2": [11.9, 12.0, 12.2], "r²SCAN+rVV10": [12.3, 12.4, 12.5], "optB88-vdW": [11.9, 12.1, 12.2], "RPBE": [11.2, 11.5, 11.7], "range": [1.1, 0.9, 0.8], "range_without_RPBE": [0.4, 0.4, 0.3]}}, "backward": {"rev-vdW-DF2_zero_point_change_to_the_top_eV": 0.14, "rev-vdW-DF2_prefactor_over_the_top_at_300_°C_per_s": "4.1e+13", "log10_rate_constant_per_s": {"rev-vdW-DF2": [-9.6, -5.6, -2.7], "r²SCAN+rVV10": [-12.5, -7.9, -4.7], "optB88-vdW": [-6.6, -3.0, -0.6], "RPBE": [-5.9, -2.5, -0.1], "range": [6.6, 5.4, 4.6], "range_without_RPBE": [5.9, 4.9, 4.1]}}, "from_the_gas": {"about": "Of an ideal gas that is trapped at every collision, and then either leaves or takes this step, on 15 sites a nm².", "collisions_per_site_and_s_at_10_Pa": [7100.0, 6400.0, 5900.0], "log10_chance_per_collision": {"rev-vdW-DF2": [0.0, 0.0, 0.0], "r²SCAN+rVV10": [0.0, 0.0, 0.0], "optB88-vdW": [0.0, 0.0, 0.0], "RPBE": [-0.9, -1.7, -2.2], "range": [0.9, 1.7, 2.2], "range_without_RPBE": [0.0, 0.0, 0.0]}}}, "in_rev-vdW-DF2": {"apart": {"SiH3OC(CH3)(CHC(CH3)(O))*": "C to 1 Rh (×3); O to 1 Rh (×2)", "SiH2OC(CH3)(CHC(CH3)(O))*": "C to 1 Rh (×3); O to 1 Rh; Si to 4 Rh; H to 1 Rh (×2)", "H*": "H to 2 Rh"}, "along_the_path": {"before": {"eV_against_the_top_on_the_structures_mesh": -0.12, "parting_Si15–H17_Å": 1.48, "bonded": "C to 1 Rh (×3); O to 1 Rh (×2)"}, "top": {"eV_against_the_top_on_the_structures_mesh": 0.0, "parting_Si15–H17_Å": 1.52, "bonded": "O to 1 Rh (×2); C to 1 Rh (×2); Si to 1 Rh"}, "after": {"eV_against_the_top_on_the_structures_mesh": -1.28, "parting_Si15–H17_Å": 2.94, "bonded": "C to 1 Rh (×3); O to 1 Rh (×2); Si to 2 Rh; H to 2 Rh"}}, "at_the_top": {"bonds_to_the_slab_Å": {"O6–Rh(s)": [2.11], "C7–Rh(s)": [2.17], "C9–Rh(s)": [2.12], "O14–Rh(s)": [2.19], "Si15–Rh(s)": [2.99]}, "own_bonds_Å": {"C1–C5": 1.51, "C5–O6": 1.29, "C5–C7": 1.45, "C7–C9": 1.44, "C9–C10": 1.5, "C9–O14": 1.44, "O14–Si15": 1.69, "Si15–H16": 1.49, "Si15–H17": 1.52, "Si15–H18": 1.49}, "bader_charge_e": -0.29, "bader_charges_e": {"C1": 0.0, "C5": 0.77, "O6": -1.09, "C7": -0.11, "C9": 0.37, "C10": 0.04, "O14": -1.32, "Si15": 2.75}, "work_function_eV": {"clean": 5.15, "with_it": 4.17}, "d_band_centre_of_the_bonded_atoms_when_clean_eV": -1.59, "largest_move_of_a_slab_atom_Å": 0.1, "wavenumbers_cm-1": "71i 39 49 82 89 93 145 168 198 206 223 241 282 307 348 361 438 478 530 561 634 659 672 810 831 849 860 898 918 958 982 985 1013 1063 1170 1283 1334 1346 1353 1399 1412 1417 1420 1439 1878 2136 2186 2904 2922 2968 2994 3035 3045 3047", "structure_Å": "C1 0.00 0.00 2.69; H2 -0.02 -0.03 3.80; H3 0.66 -0.80 2.33; H4 -1.02 -0.18 2.33; C5 0.53 1.35 2.27; O6 1.80 1.49 2.14; C7 -0.43 2.43 2.18; H8 -1.47 2.15 2.38; C9 -0.14 3.82 1.96; C10 1.10 4.55 2.38; H11 1.23 5.45 1.76; H12 1.01 4.85 3.44; H13 1.97 3.90 2.26; O14 -1.28 4.70 2.00; Si15 -2.71 4.88 2.88; H16 -2.34 5.37 4.24; H17 -3.49 5.96 2.13; H18 -3.48 3.61 2.96; Rh(s) 2.07 1.13 0.07; Rh(s) -0.08 2.85 0.08; Rh(s) -2.09 4.56 -0.03"}}, "notes": ["SiH3OC(CH3)(CHC(CH3)(O))* is taken as it lands from the gas, with no full bond from its Si to the slab. A form with one may be much lower, and may be the one in which it lands on another face."], "doubts": ["Some of these results are doubtful; see the notes after them."], "notes_on_the_results": {"doubts": ["On PET-MAD the molecule broke as it landed in 105 of 112 tries, so it probably also has a faster way to split than this one."]}, "run_times": ["a search for a fragment's poses with the learned potential PET-MAD (90 atoms): 1,329 s on 16 vCPUs (AMD EPYC).", "a search for a step's saddles with the learned potential PET-MAD (90 atoms): 1,054 s on 16 vCPUs (AMD EPYC).", "rev-vdW-DF2 search for a saddle and its ends in our DFT code, with the learned potential PET-MAD choosing the steps, 2 runs (90 atoms): 589 to 1,126 s each on 16 vCPUs (AMD EPYC).", "rev-vdW-DF2 relaxation of a slab in our DFT code (72 atoms): 34 s on 16 vCPUs (AMD EPYC).", "rev-vdW-DF2 single point on a slab in our DFT code, with a search for lower electronic states, 3 runs (72 to 90 atoms): 25 to 507 s each on 16 vCPUs (AMD EPYC).", "r²SCAN+rVV10 single point on a slab in our DFT code, with a search for lower electronic states, 2 runs (72 to 90 atoms): 122 to 262 s each on 16 vCPUs (AMD EPYC, Intel Xeon).", "optB88-vdW single point on a slab in our DFT code, with a search for lower electronic states, 2 runs (72 to 90 atoms): 38 to 159 s each on 16 vCPUs (AMD EPYC, Intel Xeon).", "RPBE single point on a slab in our DFT code, with a search for lower electronic states, 2 runs (72 to 90 atoms): 29 to 137 s each on 16 vCPUs (AMD EPYC, Intel Xeon).", "searches for saddles and their ends with a learned potential, and not DFT (90 atoms): 47 s on one shared H100.", "rev-vdW-DF2 force constants of an adsorbate by finite differences in our DFT code, 3 runs (90 atoms): 730 to 1,079 s each on 16 vCPUs (AMD EPYC, Intel Xeon)."]}